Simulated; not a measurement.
{"formula": "TiCrAs", "space_group": "Pnma", "property": "relaxed structure and formation energy", "method": {"name": "r²SCAN", "program": "dft", "known_error": "On magnetic metals in our tests, it missed measured formation enthalpies by 0.08 eV per atom and volumes by 2% on average. Its competing phases and elements may have used any of our builds. Put on one zero, their energies agreed within 0.13 meV per atom in nine of ten, but about one magnetic run in fifty ended in another state."}, "notes": ["A learned potential took the relaxation's first steps, and DFT finished it. No distortion of lower symmetry was looked for, except any that an order of spins or orbitals brings, so the crystal may be unstable against one.", "The hull is built from a list of measured and predicted phases of these elements, in the same method. Most of those were relaxed by a learned potential and then loosely by DFT, which in a few left the potential's cell as it was.", "In our tests the cohesive energies of 22 transition metals missed by 0.4 eV per atom on average, and a compound carries its elements' errors in proportion.", "The states at the Fermi level are averaged over about 0.1 eV.", "r²SCAN puts the magnetic metals Cr, Fe and Co too low in energy beside many of their compounds, so one that has been made can seem unstable, most of all where that element is among its competing phases. In our tests, the formation energies of CoSb, Co₂P, Zr₂Co, HfCo₂, FeGe, FeSi and Cr₃Si lay about 0.1 to 0.2 eV per atom above measured ones, but those of Pt's alloys with Cr or Fe (CrPt₃, FePt, FePt₃ and Fe₃Pt) lay about as far below.", "r²SCAN can give a metal moments that are too large, or that the real one lacks, and can choose the wrong order.", "r²SCAN's large moments on Cr made several metals' volumes over 5% too large in our tests."], "structure": {"cell": {"a": 6.323, "b": 3.71, "c": 7.647}, "sites": [["Ti", "4c", 0.0375, 0.25, 0.1742], ["Cr", "4c", 0.1346, 0.25, 0.5548], ["As", "4c", 0.251, 0.25, 0.8628]], "relaxed_in": "r²SCAN", "before_relaxation": {"source": "a calculated one from the Open Quantum Materials Database", "space_group": "Pnma", "cell": {"a": 6.275, "b": 3.665, "c": 7.436}, "sites": [["Ti", "4c", 0.0475, 0.25, 0.1704], ["Cr", "4c", 0.1138, 0.25, 0.5412], ["As", "4c", 0.2419, 0.25, 0.8526]]}}, "values": {"formation_energy_eV_per_atom": -0.659, "energy_above_hull_meV_per_atom": 48, "cohesive_energy_eV_per_atom": 4.34, "band_gap_eV": 0.0, "states_at_fermi_level_per_eV_per_atom": 0.24, "unenhanced_sommerfeld_coefficient_mJ_per_K2_per_mol_of_atoms": 0.57, "density_g_per_cm3": 6.47, "volume_Å3_per_atom": 14.95, "magnetic_order": "antiferromagnetic", "kind_of_order_is_decided_in_this_method": true, "net_moment_μB_per_formula_unit": 0.0, "dimensions_of_bonding": 3, "is_polar": false, "nearest_neighbours_Å": {"Cr–As": 2.47, "Ti–As": 2.62}, "neighbours": {"Ti": "5 As (2 at 2.62, 2 at 2.70 and 1 at 2.74 Å), 6 Cr at 2.93 to 3.09 Å and 4 Ti (2 at 3.28 and 2 at 3.37 Å)", "Cr": "4 As (3 at 2.47 and 1 at 2.51 Å), 2 Cr at 2.65 Å and 6 Ti at 2.93 to 3.09 Å [CrAs₄ tetrahedron, angles 93 to 119°]", "As": "4 Cr (3 at 2.47 and 1 at 2.51 Å) and 5 Ti (2 at 2.62, 2 at 2.70 and 1 at 2.74 Å)"}, "lowest_mixture_of_other_formulas": [{"formula": "TiAs", "space_group": "P6_3/mmc", "share_of_atoms": 0.667, "formation_energy_eV_per_atom": -1.06, "structure_is_from": "the Materials Project"}, {"formula": "Cr", "share_of_atoms": 0.333}], "energy_above_that_mixture_meV_per_atom": 48}, "notes_on_the_results": {"notes": ["Through its 5 As, Ti shares edges with 6 Ti and 6 Cr, and corners with 8 Ti (Ti–As–Ti 135 to 141°) and 8 Cr. Through its 4 As, Cr shares edges with 6 Ti and 2 Cr, and corners with 8 Ti and 8 Cr (Cr–As–Cr 97 to 131°).", "The formation energy is relative to ω-Ti (lower in r²SCAN than its usual form), antiferromagnetic bcc Cr and black As (not its usual form).", "Another structure of this formula, one from the Materials Project in space group P-62m, lies 35 meV per atom above the crystal.", "It has no gap, as the valence and conduction bands overlap, by at least 0.35 eV."]}, "run_times": {"relaxation_and_ground_state": ["The learned potential PET-OMat, first guess at the structure, which DFT may not use (12 atoms): 16 s on 4 vCPUs (AMD EPYC).", "r²SCAN single point, 15 runs (12 atoms): from 23 s (60 k-points, spin-polarised) to 85 s (168 k-points, spin-polarised, light settings) on 4 vCPUs (Intel Xeon), summing to 13 min.", "r²SCAN single point, 17 runs (spin-polarised): from 9 s (12 atoms, 168 k-points, light settings) to 54 s (24 atoms, 96 k-points, light settings) on 16 vCPUs (Intel Xeon), summing to 7.8 min.", "r²SCAN relaxation, 4 runs (spin-polarised): from 42 s (12 atoms, 250 k-points, 7 steps) to 1.8 min (12 atoms, 224 k-points, 11 steps) on 16 vCPUs (Intel Xeon), summing to 4.4 min.", "r²SCAN single point, 3 runs (12 atoms, spin-polarised, light settings): from 1.7 min to 2.1 min (both of those: 168 k-points) on 4 vCPUs (Intel Xeon), summing to 5.6 min.", "r²SCAN single point with band energies, 4 runs (12 atoms, 480 k-points, spin-polarised): from 42 s (bands at 17 k-points) to 2.9 min (bands at 706 k-points) on 16 vCPUs (Intel Xeon), summing to 5.8 min.", "Together these used 6.0 vCPU-hours."]}}